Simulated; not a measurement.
{"material": "Ni(001) on Si₃N₄(0001) (α-silicon nitride structure)", "family": "metal films on covalent crystals", "design": {"metal": "Ni(001)", "substrate": "alpha-Si3N4(0001)"}, "interface": "Ni(001) on Si₃N₄(0001) (α-silicon nitride structure)", "metal_structure": "fcc", "model": "A clean film on a clean face, at 0 K. It is strained to a common cell with at least six of its atoms to a layer, and never to a smaller one or a multiple of that, even where the two lattices match, so it usually meets the face at many different sites. The work of adhesion is the work to part them, or twice the metal's surface energy if that is less. The contact angle follows from it by the Young–Dupré equation.", "method": "r²SCAN+rVV10 with PAW at 450 eV, in the DFT code. The learned potential PET-MAD searched for the face's reconstruction and the film's placing, and DFT relaxed the lowest that it found, with the ceramic's lower half held and the film's outer layers rigid. There is no dipole correction. Each material's crystal and surface energy, and an insulator's band edges, were calculated once beforehand, and aren't among this design's timed runs.", "check_against_measurements": {"summary": "This method failed its check. The work of adhesion was compared with published wetting, mostly read at second hand. Nearly all is of liquid drops, whose works were divided by 0.78, the median ratio of the liquids' measured tensions to the calculated surface energies. On 27 pairs, changes were 0.65 J/m² off, where 0.45 was allowed and predicting none gives 0.61, and the values were 0.7 J/m² too high on average, perhaps because the measured faces were oxidised. Changes of metal on one crystal were 0.44 off, against 0.70, and changes of crystal 0.92, against 0.36. The angle was not scored, and the height and the barrier are unchecked. Only six of the listed crystals were compared, and no film of Sb, Bi or a compound.", "properties": {}}, "warnings": ["The pair was screened for reactions by a potential with no spin, which can miss this metal's."], "work_of_adhesion_J_per_m2": 2.81, "work_to_part_J_per_m2": 2.81, "work_to_part_before_sides_relax_J_per_m2": 4.76, "work_to_part_by_PET_MAD_J_per_m2": 2.5, "given_back_as_sides_relax_J_per_m2": {"film": 0.21, "ceramic": 1.73}, "contact_angle_degrees": 92, "metal_surface_energy_J_per_m2": 2.91, "ceramic_surface_energy_mean_of_both_faces_J_per_m2": 2.71, "first_layer_above_highest_ceramic_atom_angstrom": 1.19, "first_layer_to_nearest_ceramic_atom": {"Ni–N": {"least_angstrom": 1.89, "mean_angstrom": 2.16, "film_atoms": 17, "film_atoms_near_the_least": 14, "near_means_within_angstrom": 0.35}, "Ni–Si": {"least_angstrom": 2.18, "mean_angstrom": 2.48, "film_atoms": 17, "film_atoms_near_the_least": 13, "near_means_within_angstrom": 0.35}}, "in_the_top_angstrom_of_a_cell_of_the_bare_face": "4 N and 3 Si", "area_angstrom2": 103.8, "film_principal_strains": [0.0395, -0.0222], "angle_as_laid_between_film_shortest_in_plane_bond_and_face_shortest_repeat_degrees": 8.9, "k_mesh": [3, 2, 1], "electron_barrier_with_HSE06_edges_eV": 3.86, "ceramic_HSE06_gap_on_its_mesh_eV": 6.14, "barrier_range_over_the_middle_atoms_eV": 0.51, "barrier_definition": "The bulk's HSE06 conduction edge, lined up on the electrostatic potential at the slab's middle atoms, less the slab's r²SCAN+rVV10 Fermi level. The range is the span of those atoms' line-ups. That span is between single sites of a thin, relaxed slab, and isn't the mean's error. In 173 test designs the innermost atoms alone moved the mean by at most about 0.25 eV.", "bulk_HSE06_and_r2SCAN_edges_seconds_on_16_CPUs": 224, "crystals": ["Si₃N₄ is indexed in P31c, with a = 7.742 Å, c = 5.614 Å, as DFT relaxed it. It started from the Materials Project's entry mp-2245, which PET-MAD relaxed first."], "structure_relaxed_by_PET_MAD": {"cell_angstrom": [[-3.871, 6.705, 0.0], [-11.613, -6.705, 0.0], [0.0, 0.0, 28.004]], "elements": ["N", "N", "N", "N", "N", "N", "Si", "Si", "Si", "Si", "Si", "Si", "N", "N", "N", "N", "Si", "Si", "Si", "Si", "Si", "Si", "N", "N", "N", "N", "N", "N", "N", "N", "N", "N", "N", "N", "Si", "Si", "Si", "Si", "Si", "Si", "N", "N", "N", "N", "Si", "Si", "Si", "Si", "Si", "Si", "N", "N", "N", "N", "N", "N", "N", "N", "N", "N", "N", "N", "Si", "Si", "Si", "Si", "Si", "Si", "N", "N", "N", "N", "Si", "Si", "Si", "Si", "Si", "Si", "N", "N", "N", "N", "N", "N", "N", "N", "N", "N", "N", "N", "Si", "Si", "Si", "Si", "Si", "Si", "N", "N", "N", "N", "Si", "Si", "Si", "Si", "Si", "Si", "N", "N", "N", "N", "N", "N", "Ni", "Ni", "Ni", "Ni", "Ni", "Ni", "Ni", "Ni", "Ni", "Ni", "Ni", "Ni", "Ni", "Ni", "Ni", "Ni", "Ni", "Ni", "Ni", "Ni", "Ni", "Ni", "Ni", "Ni", "Ni", "Ni", "Ni", "Ni", "Ni", "Ni", "Ni", "Ni", "Ni", "Ni", "Ni", "Ni", "Ni", "Ni", "Ni", "Ni", "Ni", "Ni", "Ni", "Ni", "Ni", "Ni", "Ni", "Ni", "Ni", "Ni", "Ni", "Ni", "Ni", "Ni", "Ni", "Ni", "Ni", "Ni", "Ni", "Ni", "Ni", "Ni", "Ni", "Ni", "Ni", "Ni", "Ni", "Ni"], "positions_angstrom": [[-5.569, 2.568, 6.002], [-9.44, -4.137, 6.002], [-2.764, 0.285, 5.84], [-10.506, 0.285, 5.84], [-2.72, 3.748, 5.825], [-6.591, -2.956, 5.825], [-1.308, 0.948, 6.092], [-9.05, 0.948, 6.092], [-4.232, 3.606, 6.315], [-8.103, -3.099, 6.315], [-6.131, 0.968, 6.135], [-10.002, -5.737, 6.135], [-11.434, -6.125, 5.5], [-7.563, 0.58, 5.5], [-3.931, -2.194, 6.773], [-11.673, -2.194, 6.773], [-5.474, -2.934, 7.065], [-13.216, -2.934, 7.065], [-3.62, -0.48, 7.026], [-11.362, -0.48, 7.026], [-6.5, 3.534, 7.199], [-10.371, -3.171, 7.199], [-5.12, 4.563, 7.389], [-8.992, -2.142, 7.389], [-8.894, 2.123, 7.353], [-12.765, -4.582, 7.353], [-5.298, 0.027, 7.271], [-13.04, 0.027, 7.271], [-6.613, 2.628, 8.675], [-10.484, -4.077, 8.675], [-6.037, -2.318, 8.635], [-13.779, -2.318, 8.635], [-2.866, -0.332, 8.647], [-10.608, -0.332, 8.647], [-8.056, 1.694, 8.775], [-11.927, -5.011, 8.775], [-6.098, -0.595, 8.722], [-13.84, -0.595, 8.722], [-5.188, 5.599, 8.76], [-9.059, -1.106, 8.76], [-15.472, -0.001, 8.706], [-7.729, -0.001, 8.706], [-3.873, 2.236, 9.574], [-7.744, -4.469, 9.574], [-3.649, 0.549, 9.915], [-11.391, 0.549, 9.915], [-2.522, 3.27, 9.915], [-6.393, -3.435, 9.915], [-5.442, 2.886, 9.915], [-9.313, -3.819, 9.915], [-1.242, 2.114, 10.137], [-8.985, 2.114, 10.137], [-5.29, 0.019, 10.137], [-13.032, 0.019, 10.137], [-5.081, 4.572, 10.137], [-8.952, -2.133, 10.137], [-6.04, 2.306, 11.448], [-9.905, -4.386, 11.456], [-2.853, 0.322, 11.435], [-10.594, 0.302, 11.444], [-2.716, 4.087, 11.452], [-6.584, -2.65, 11.466], [-1.328, 1.136, 11.573], [-9.062, 1.101, 11.555], [-4.185, 5.014, 11.563], [-8.056, -1.73, 11.598], [-6.125, 0.568, 11.561], [-13.864, 0.59, 11.538], [-0.01, 0.014, 11.569], [-7.751, -0.024, 11.56], [-7.732, 4.472, 12.405], [-11.588, -2.262, 12.44], [-5.418, -2.925, 12.73], [-13.182, -2.874, 12.736], [-3.672, -0.53, 12.696], [-11.397, -0.565, 12.713], [-6.373, 3.446, 12.714], [-10.232, -3.296, 12.778], [-5.116, 4.624, 12.957], [-8.928, -2.173, 13.043], [-8.927, 2.09, 12.948], [-12.856, -4.563, 12.967], [-5.312, -0.038, 12.946], [-13.048, -0.045, 12.892], [-6.566, 2.587, 14.216], [-10.451, -4.188, 14.261], [-6.007, -2.358, 14.27], [-13.816, -2.25, 14.253], [-2.847, -0.152, 14.169], [-10.542, -0.327, 14.208], [-7.986, 1.621, 14.34], [-11.99, -4.991, 14.413], [-6.056, -0.635, 14.411], [-13.902, -0.539, 14.322], [-5.262, 5.654, 14.361], [-9.038, -1.144, 14.47], [-3.916, 6.726, 14.458], [-7.677, -0.07, 14.417], [-3.954, 2.386, 15.325], [-11.485, 2.204, 15.32], [-3.607, 0.658, 15.507], [-11.235, 0.433, 15.594], [-2.55, 3.427, 15.613], [-6.233, -3.463, 15.588], [-5.597, 2.982, 15.592], [-9.37, -4.584, 15.569], [-1.308, 2.202, 15.788], [-8.842, 2.028, 15.764], [-5.171, -0.05, 15.769], [-13.027, 0.306, 15.531], [-5.306, 4.712, 15.766], [-9.123, -1.663, 16.173], [-11.264, 2.084, 17.393], [-9.384, 0.618, 17.074], [-7.667, -1.22, 17.299], [-9.627, 4.042, 17.548], [-12.834, -0.124, 17.375], [-10.775, -1.362, 17.165], [-13.13, 3.541, 17.294], [-16.14, -0.719, 17.165], [-14.278, -2.071, 17.454], [-12.344, -3.481, 17.323], [-14.546, 1.565, 17.451], [-17.867, -2.402, 17.358], [-15.81, -4.063, 17.4], [-13.842, -5.61, 17.197], [-7.76, 2.487, 17.257], [-17.599, -5.83, 17.243], [-19.651, -0.789, 17.303], [-11.344, 3.779, 19.109], [-9.471, 2.187, 19.067], [-7.679, 0.628, 19.001], [-5.869, -0.9, 19.062], [-12.892, 1.779, 19.099], [-11.037, 0.242, 19.028], [-9.251, -1.317, 19.086], [-16.265, 1.348, 19.082], [-14.513, -0.246, 19.059], [-12.559, -1.753, 19.048], [-10.81, -3.325, 19.097], [-17.858, -0.57, 19.002], [-16.071, -2.223, 19.074], [-14.167, -3.782, 19.087], [-19.455, -2.514, 19.089], [-17.682, -4.176, 19.032], [-15.805, -5.738, 19.059], [-11.163, 1.984, 20.771], [-9.342, 0.406, 20.771], [-7.52, -1.171, 20.771], [-9.569, 3.956, 20.771], [-12.757, 0.012, 20.771], [-10.936, -1.566, 20.771], [-12.985, 3.562, 20.771], [-16.173, -0.382, 20.771], [-14.351, -1.96, 20.771], [-12.53, -3.538, 20.771], [-14.579, 1.59, 20.771], [-17.767, -2.354, 20.771], [-15.945, -3.932, 20.771], [-14.124, -5.51, 20.771], [-7.748, 2.378, 20.771], [-17.539, -5.904, 20.771], [-19.589, -0.777, 20.771], [-11.277, 3.759, 22.504], [-9.456, 2.181, 22.504], [-7.634, 0.604, 22.504], [-5.812, -0.974, 22.504], [-12.871, 1.787, 22.504], [-11.05, 0.209, 22.504], [-9.228, -1.368, 22.504], [-16.287, 1.392, 22.504], [-14.465, -0.185, 22.504], [-12.644, -1.763, 22.504], [-10.822, -3.34, 22.504], [-17.881, -0.58, 22.504], [-16.059, -2.157, 22.504], [-14.237, -3.735, 22.504], [-19.475, -2.552, 22.504], [-17.653, -4.129, 22.504], [-15.831, -5.707, 22.504]]}, "structure_relaxed_by_DFT": {"cell_angstrom": [[-3.871, 6.705, 0.0], [-11.613, -6.705, 0.0], [0.0, 0.0, 28.004]], "elements": ["N", "N", "N", "N", "N", "N", "Si", "Si", "Si", "Si", "Si", "Si", "N", "N", "N", "N", "Si", "Si", "Si", "Si", "Si", "Si", "N", "N", "N", "N", "N", "N", "N", "N", "N", "N", "N", "N", "Si", "Si", "Si", "Si", "Si", "Si", "N", "N", "N", "N", "Si", "Si", "Si", "Si", "Si", "Si", "N", "N", "N", "N", "N", "N", "N", "N", "N", "N", "N", "N", "Si", "Si", "Si", "Si", "Si", "Si", "N", "N", "N", "N", "Si", "Si", "Si", "Si", "Si", "Si", "N", "N", "N", "N", "N", "N", "N", "N", "N", "N", "N", "N", "Si", "Si", "Si", "Si", "Si", "Si", "N", "N", "N", "N", "Si", "Si", "Si", "Si", "Si", "Si", "N", "N", "N", "N", "N", "N", "Ni", "Ni", "Ni", "Ni", "Ni", "Ni", "Ni", "Ni", "Ni", "Ni", "Ni", "Ni", "Ni", "Ni", "Ni", "Ni", "Ni", "Ni", "Ni", "Ni", "Ni", "Ni", "Ni", "Ni", "Ni", "Ni", "Ni", "Ni", "Ni", "Ni", "Ni", "Ni", "Ni", "Ni", "Ni", "Ni", "Ni", "Ni", "Ni", "Ni", "Ni", "Ni", "Ni", "Ni", "Ni", "Ni", "Ni", "Ni", "Ni", "Ni", "Ni", "Ni", "Ni", "Ni", "Ni", "Ni", "Ni", "Ni", "Ni", "Ni", "Ni", "Ni", "Ni", "Ni", "Ni", "Ni", "Ni", "Ni"], "positions_angstrom": [[-5.569, 2.568, 6.002], [-9.44, -4.137, 6.002], [-2.764, 0.285, 5.84], [-10.506, 0.285, 5.84], [-2.72, 3.748, 5.825], [-6.591, -2.956, 5.825], [-1.308, 0.948, 6.092], [-9.05, 0.948, 6.092], [-4.232, 3.606, 6.315], [-8.103, -3.099, 6.315], [-6.131, 0.968, 6.135], [-10.002, -5.737, 6.135], [-11.434, -6.125, 5.5], [-7.563, 0.58, 5.5], [-3.931, -2.194, 6.773], [-11.673, -2.194, 6.773], [-5.474, -2.934, 7.065], [-13.216, -2.934, 7.065], [-3.62, -0.48, 7.026], [-11.362, -0.48, 7.026], [-6.5, 3.534, 7.199], [-10.371, -3.171, 7.199], [-5.12, 4.563, 7.389], [-8.992, -2.142, 7.389], [-8.894, 2.123, 7.353], [-12.765, -4.582, 7.353], [-5.298, 0.027, 7.271], [-13.04, 0.027, 7.271], [-6.613, 2.628, 8.675], [-10.484, -4.077, 8.675], [-6.037, -2.318, 8.635], [-13.779, -2.318, 8.635], [-2.866, -0.332, 8.647], [-10.608, -0.332, 8.647], [-8.056, 1.694, 8.775], [-11.927, -5.011, 8.775], [-6.098, -0.595, 8.722], [-13.84, -0.595, 8.722], [-5.188, 5.599, 8.76], [-9.059, -1.106, 8.76], [-15.472, -0.001, 8.706], [-7.729, -0.001, 8.706], [-3.873, 2.236, 9.574], [-7.744, -4.469, 9.574], [-3.649, 0.549, 9.915], [-11.391, 0.549, 9.915], [-2.522, 3.27, 9.915], [-6.393, -3.435, 9.915], [-5.442, 2.886, 9.915], [-9.313, -3.819, 9.915], [-1.242, 2.114, 10.137], [-8.985, 2.114, 10.137], [-5.29, 0.019, 10.137], [-13.032, 0.019, 10.137], [-5.081, 4.572, 10.137], [-8.952, -2.133, 10.137], [-6.045, 2.304, 11.442], [-9.914, -4.387, 11.452], [-2.849, 0.318, 11.428], [-10.592, 0.3, 11.438], [-2.714, 4.092, 11.446], [-6.583, -2.646, 11.46], [-1.328, 1.138, 11.572], [-9.06, 1.102, 11.551], [-4.186, 5.013, 11.561], [-8.058, -1.733, 11.597], [-6.124, 0.565, 11.56], [-13.862, 0.59, 11.539], [-0.009, 0.014, 11.573], [-7.752, -0.025, 11.555], [-7.732, 4.47, 12.403], [-11.587, -2.257, 12.445], [-5.418, -2.926, 12.724], [-13.182, -2.868, 12.731], [-3.669, -0.534, 12.688], [-11.39, -0.56, 12.713], [-6.376, 3.443, 12.709], [-10.236, -3.298, 12.777], [-5.118, 4.622, 12.948], [-8.929, -2.182, 13.037], [-8.926, 2.09, 12.939], [-12.856, -4.558, 12.96], [-5.306, -0.038, 12.937], [-13.041, -0.035, 12.891], [-6.566, 2.572, 14.2], [-10.454, -4.191, 14.257], [-5.998, -2.357, 14.26], [-13.818, -2.24, 14.238], [-2.838, -0.142, 14.153], [-10.528, -0.318, 14.199], [-7.992, 1.611, 14.336], [-12.003, -4.984, 14.416], [-6.046, -0.632, 14.407], [-13.894, -0.527, 14.321], [-5.262, 5.647, 14.354], [-9.031, -1.16, 14.474], [-3.916, 6.729, 14.475], [-7.673, -0.078, 14.403], [-3.954, 2.4, 15.322], [-11.471, 2.202, 15.318], [-3.612, 0.667, 15.481], [-11.22, 0.43, 15.591], [-2.546, 3.448, 15.612], [-6.215, -3.459, 15.582], [-5.607, 2.985, 15.572], [-9.356, -4.575, 15.559], [-1.324, 2.2, 15.78], [-8.847, 2.008, 15.755], [-5.163, -0.043, 15.759], [-13.014, 0.314, 15.525], [-5.325, 4.706, 15.746], [-9.115, -1.713, 16.135], [-11.245, 2.09, 17.414], [-9.368, 0.61, 17.113], [-7.668, -1.24, 17.318], [-9.637, 4.042, 17.561], [-12.816, -0.095, 17.386], [-10.772, -1.37, 17.184], [-13.144, 3.519, 17.315], [-16.13, -0.654, 17.181], [-14.274, -2.053, 17.485], [-12.343, -3.453, 17.317], [-14.567, 1.554, 17.461], [-17.84, -2.405, 17.374], [-15.839, -4.028, 17.409], [-13.888, -5.607, 17.218], [-7.757, 2.512, 17.266], [-17.613, -5.826, 17.263], [-19.637, -0.804, 17.31], [-11.345, 3.775, 19.132], [-9.467, 2.19, 19.084], [-7.669, 0.626, 19.02], [-5.86, -0.902, 19.073], [-12.899, 1.785, 19.108], [-11.034, 0.248, 19.058], [-9.244, -1.31, 19.102], [-16.266, 1.337, 19.096], [-14.49, -0.247, 19.08], [-12.554, -1.751, 19.067], [-10.816, -3.33, 19.119], [-17.858, -0.567, 19.03], [-16.052, -2.203, 19.086], [-14.167, -3.783, 19.092], [-19.46, -2.506, 19.107], [-17.674, -4.153, 19.074], [-15.807, -5.724, 19.064], [-11.162, 1.986, 20.808], [-9.34, 0.408, 20.808], [-7.519, -1.169, 20.808], [-9.568, 3.958, 20.808], [-12.756, 0.014, 20.808], [-10.934, -1.564, 20.808], [-12.984, 3.564, 20.808], [-16.172, -0.381, 20.808], [-14.35, -1.958, 20.808], [-12.528, -3.536, 20.808], [-14.578, 1.592, 20.808], [-17.766, -2.353, 20.808], [-15.944, -3.93, 20.808], [-14.122, -5.508, 20.808], [-7.746, 2.38, 20.808], [-17.538, -5.902, 20.808], [-19.587, -0.775, 20.808], [-11.276, 3.761, 22.542], [-9.454, 2.183, 22.542], [-7.633, 0.606, 22.542], [-5.811, -0.972, 22.542], [-12.87, 1.789, 22.542], [-11.048, 0.211, 22.542], [-9.227, -1.366, 22.542], [-16.286, 1.394, 22.542], [-14.464, -0.183, 22.542], [-12.642, -1.761, 22.542], [-10.821, -3.338, 22.542], [-17.88, -0.578, 22.542], [-16.058, -2.155, 22.542], [-14.236, -3.733, 22.542], [-19.474, -2.55, 22.542], [-17.652, -4.127, 22.542], [-15.83, -5.705, 22.542]]}, "notes_on_the_results": {"warnings": ["The ceramic's top, from which the height is taken, is at its highest N, and 0.56 Å above the bare face's. Of the atoms in its outer 1 Å, 7 of 10 N have risen by 0.17 to 1.31 Å, 6 of 6 Si have risen by 0.48 to 0.61 Å and 2 of 10 N have sunk by 0.13 to 0.20 Å. The rest have kept their heights within 0.1 Å.", "Relaxed from where they part, the two sides would give 3.26 J/m². The work to part is less, since a side lies lower when it's relaxed as it was first made.", "In every placing that PET-MAD tried, some atom left its layer, so this interface is not abrupt."]}, "run_times": ["search of a film's placings with PET-MAD (180 atoms): 253 s on 16 vCPUs (AMD EPYC).", "r²SCAN+rVV10 relaxation of a slab (180 atoms): 326 s on 60 vCPUs (AMD EPYC).", "r²SCAN+rVV10 relaxation of a slab, 4 runs (68 to 112 atoms): 79 to 2,460 s each on 16 vCPUs (AMD EPYC, Intel Xeon).", "r²SCAN+rVV10 levels of a slab (180 atoms): 213 s on 60 vCPUs (AMD EPYC)."]}